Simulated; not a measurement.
{"formula": "MgZrIrPt", "space_group": "F-43m", "property": "plasma frequency and Fermi velocity", "method": {"name": "r²SCAN", "program": "The DFT code and BoltzTraP2 26.3.1", "known_error": "In our tests on 28 metals, its plasma frequencies missed the measured ones by 13% in the median and were mostly too high, most of all in the magnets Fe and FeSn, at 1.7 and 2.6 times the measured."}, "notes": ["BoltzTraP2 interpolated the bands from 120 irreducible k-points. The sums over the Fermi surface are at 300 K, without spin–orbit coupling. The plasma frequency is Drude's, unscreened. All electrons are taken to have one mean free path λ, which isn't calculated. Correlations that make electrons heavier are left out."], "values": {"plasma_frequency_eV": 5.87, "rms_fermi_velocity_1e5_m_per_s": 6.95, "resistivity_times_mean_free_path_1e-16_ohm_m2": 10.3}, "structure": {"cell": {"a": 6.455}, "sites": [["Mg", "4a", 0, 0, 0], ["Zr", "4b", 0.5, 0.5, 0.5], ["Ir", "4c", 0.25, 0.25, 0.25], ["Pt", "4d", 0.75, 0.75, 0.75]], "relaxed_in": "r²SCAN", "starting_structure": "a calculated one from the Alexandria database"}, "ground_state": {"method": "r²SCAN", "program": "dft", "energy_above_hull_meV_per_atom": 55, "magnetic_order": "none"}, "notes_on_the_results": {"notes": ["On their own k-mesh, these sums have 0.46 states per eV and atom at the Fermi level."]}, "run_times": {"this_property": ["r²SCAN single point with band energies, 3 runs (4 atoms, 9×9×9 k-mesh): from 11 s (bands at 120 k-points) to 16 s (bands at 320 k-points) on 4 vCPUs (Intel Xeon), summing to 42 s.", "BoltzTraP2, band interpolation and Boltzmann transport, 2 runs (4 atoms, 4 bands): 9 s (120 irreducible k-points) and 12 s (47 irreducible k-points) on 4 vCPUs (Intel Xeon).", "Together these used 4.2 vCPU-minutes."]}}